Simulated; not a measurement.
{"formula": "Cu2WS4", "space_group": "I-42m", "property": "large polarons", "method": {"name": "r²SCAN+rVV10, by Fröhlich's model and Feynman's solution of it, from the band masses, the Born charges and the vibrations at Γ, with the response to a field in r²SCAN", "program": "dft", "known_error": "In our tests on six simple semiconductors and halides, the electrons' coupling lay within 20% of the value that follows from measurements in five (listed by Devreese, arXiv:cond-mat/0004497) and was half of it in CuCl (whose measured phonon we took from memory), and holes, edges of d or f bands and compounds of Pb, Bi or Po weren't tested."}, "notes": ["Spin–orbit coupling is left out. Where an edge is made of the levels of W, other than s levels, it can change that carrier's mass severalfold, and the other values change with the mass.", "Masses are in electron masses, at the polar phonons' energy from each band edge, and α is the Fröhlich coupling. The model leaves out short-range forces, which can trap a carrier whatever its α.", "Here k is in the reciprocal vectors of the cell that is given.", "The remaining notes are on the crystal's structure and ground state.", "r²SCAN+rVV10 puts Cu's and Ag's filled d levels too high, so such a compound's gap is typically 0.6 to 1.1 eV too narrow, and can close."], "structure": {"cell": {"a": 5.393, "c": 10.119}, "sites": [["Cu", "4c", 0, 0.5, 0], ["W", "2a", 0, 0, 0], ["S", "8i", 0.239, 0.239, 0.1274]], "relaxed_in": "r²SCAN+rVV10", "starting_structure": "a measured one from the Crystallography Open Database"}, "values": {"electron_frohlich_coupling": 0.168, "electron_polaron_binding_meV": 8.3, "electron_polaron_mass_m_e": 1.4, "hole_frohlich_coupling": 0.147, "hole_polaron_binding_meV": 7.3, "hole_polaron_mass_m_e": 1.3, "mean_longitudinal_polar_phonon_meV": 50}, "ground_state": {"method": "r²SCAN+rVV10", "program": "dft", "energy_above_hull_meV_per_atom": 39, "magnetic_order": "none"}, "notes_on_the_results": {"notes": ["ε∞ is 6.31 and ε₀ is 6.66, and 1/ε∞ − 1/ε₀, as a mean over directions, is 0.00820. The longitudinal polar modes that screen most lie between 34 and 57 meV.", "Electrons, at the zone-boundary point k = (0, 0, 1): the conductivity mass is 1.3, and α uses ⟨√m⟩² = 1.5. Summed over the polar modes, α is 0.17, and with a mean phonon of 49 meV the length √(ħ/2mω) is 7.1 Å. The polaron is bound by 8.3 meV, and its mass is 1.4. With the band's anisotropy, the coupling adds to the polaron's mass, to first order, as α = 0.20 would in a round band. By direction and band, the masses run from about 0.91 to 7.0 or more, so one mass stands for them only roughly.", "Holes, at the zone-boundary point k = (0.5, 0.5, 0): the conductivity mass is 1.3, and α uses ⟨√m⟩² = 1.1. Summed over the polar modes, α is 0.15, and with a mean phonon of 50 meV the length √(ħ/2mω) is 8.2 Å. The polaron is bound by 7.3 meV, and its mass is 1.3.", "Each band within 0.12 eV of an edge is calculated out to 0.4 Å⁻¹ from it, and interpolated smoothly between the calculated directions. The conductivity mass is from the carriers' mean squared speed in those bands, by Boltzmann's weights. Their kT is set to two fifths of the phonons' energy, so that a parabolic band's current would be carried at that energy.", "For the coupling and the range of masses, a band is taken as a parabola in each direction, which understates α and the polaron's mass where it flattens further out. Where it doesn't reach the phonons' energy, the parabola is fitted where it comes nearest to that, and is rough. In the coupling, a split-off band counts by its Boltzmann factor at 300 K, or is left out if it's over 0.04 eV away and flat in some direction. A polaron's mass is the conductivity mass times the factor that Feynman's whole solution gives for the ellipsoid that best fits its band."]}, "run_times": {"this_property": ["r²SCAN+rVV10 finite-difference Γ-point phonons with their ground state (7 atoms, 5×5×5 k-mesh): 21 s on 16 vCPUs (AMD EPYC).", "r²SCAN DFPT permittivity and Born charges with their ground state (7 atoms, 5×5×5 k-mesh, further k-points of its own for the field's response): 41 s on 4 vCPUs (Intel Xeon).", "r²SCAN+rVV10 single point with band energies, 8 runs (7 atoms, 75 k-points): from 5 s (bands at 5 k-points) to 12 s (bands at 42 k-points) on 4 vCPUs, summing to 59 s.", "Together these used 12 vCPU-minutes."]}}